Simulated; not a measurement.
{"formula": "Sc3Se4", "space_group": "C2/m", "property": "optical response and colour of a metal", "method": {"name": "r²SCAN", "program": "dft", "known_error": "In our tests on 21 metals, its reflectance near 633 nm missed the measured one by 4 percentage points in the median, but by 19 to 28 in copper, TiN and AuAl₂, and in an earlier test by 38 in VN."}, "notes": ["The spectrum is that of independent particles, without local fields or spin–orbit coupling. The free electrons' damping isn't calculated, but taken as 0.1 eV. The transitions between bands are smeared by 0.1 eV, and their lifetimes, which would smooth peaks and dips, are left out.", "A reflectance is a flat surface's at normal incidence, and the colour is that of its mirror reflection in daylight. They and ε are means over polarisations. The film is free-standing and has that mean ε, and the sunlight is AM1.5G. The sphere is far smaller than the wavelength, and a value for a range is a mean over photon energy.", "The lowest plasmon is taken as the first energy at which ε₁ rises through zero with an ε₂ under 2, or under 5 if that zero is sharp. The strongest peak of energy loss can lie far higher."], "structure": {"cell": {"a": 12.784, "b": 3.842, "c": 6.662, "beta": 101.11}, "sites": [["Sc", "2a", 0, 0, 0], ["Sc", "4i", 0.2483, 0, 0.7438], ["Se", "4i", 0.1271, 0, 0.3695], ["Se", "4i", 0.3759, 0, 0.1259]], "relaxed_in": "r²SCAN", "starting_structure": "a guess, made by putting other elements into another crystal's structure, and relaxing or resizing it with learned potentials"}, "values": {"unscreened_plasma_energy_of_free_electrons_eV": 3.07, "least_unscreened_plasma_energy_over_polarisations_eV": 2.64, "polarisation_of_plasmon_and_onset": "in the direction in which the crystal conducts best", "lowest_plasmon_eV": 1.27, "interband_onset_eV": null, "width_of_clear_window_above_plasmon_eV": 0.9, "reflectance_percent": {"450 nm": 31, "550 nm": 25, "633 nm": 19, "650 nm": 18}, "permittivity_at_633_nm": {"ε1": 6.5, "ε2": 0.96}, "interband_ε2": {"0.5 eV": 5.0, "0.75 eV": 4.9, "1 eV": 2.7, "1.25 eV": 1.3, "1.5 eV": 1.1, "2 eV": 0.84, "3 eV": 8.0, "5 eV": 8.3}, "colour_CIELAB": {"L*": 57, "a*": -4, "b*": -10, "C*": 11}, "sunlight_absorbed_by_an_opaque_piece_percent": 70, "daylight_through_a_10_nm_film_percent": 73, "width_of_hyperbolic_range_eV": 0.0, "absorption_of_a_small_sphere_in_water_um2_per_um3": {"400 to 700 nm": 5.2, "700 to 1350 nm": 13}, "mean_interband_ε2_from_800_to_2500_nm": 3.0}, "ground_state": {"method": "r²SCAN", "program": "dft", "energy_above_hull_meV_per_atom": 0, "magnetic_order": "none"}, "notes_on_the_results": {"notes": ["The free electrons' plasma energy is 3.07 eV (3.5 along b, 3.0 at 42° from c and 2.6 at 31° from a). The plasmon is given for light polarised in the direction in which the crystal conducts best. With the transitions between bands, the lowest plasmon lies at 1.27 eV, where that polarisation's ε₁ rises through zero and ε₂, with the free electrons' part, is 1.5.", "Up to 8 eV, the mean ε₂ of the transitions between bands has local peaks of 8.1 at 3.2 eV and 8.7 at 4.8 eV. For light polarised in the direction in which the crystal conducts best, the ε₂ of the transitions between bands is already over 1 at 0.3 eV, the lowest energy that is looked at, so no onset is given. But it falls under 1 higher up. Counting only energies below 5 eV, it stays there longest from 1.17 eV, and that stretch ends at 2.17 eV. It stays under 1 from the plasmon up to 2.17 eV, which is a clear window of 0.90 eV.", "At 633 nm, depending on the polarisation, the reflectance runs from 18 to 21%, a contrast of 3 points.", "Between 0.5 and 5 eV, a small sphere of it in water absorbs with its most prominent peak at 0.97 eV, where its cross-section for each volume is 32 μm² per μm³ and ε is −3.1 + 1.6i for the polarisation that absorbs most. By 5 eV that cross-section has risen further, to 42. The sphere's plasmon needs ε₁ near −3.5 and a small ε₂.", "From 6.29 eV to 6.77 eV, ε₁ is negative for one polarisation and positive for another, and that is the widest of several such stretches. But to count as hyperbolic it has to be larger in size than ε₂ in both, and no such range is 0.05 eV wide. Within that stretch it comes nearest at 6.56 eV, where ε is −0.45 + 5.2i at 44° from a and 0.94 + 5.2i at 33° from c."]}, "run_times": {"this_property": ["r²SCAN single point with independent-particle optics (7 atoms, 432 k-points, 61 empty bands): 20 min on 16 vCPUs (AMD EPYC)."]}}